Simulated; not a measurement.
{"step": "SiH2I2* → SiHI2* + H*", "covered_by": "(EtCp)*, 3 in the cell, or 1.9 a nm²", "abbreviations": {"EtCp": "ethylcyclopentadienyl, C7H9"}, "face": "CoSi(100)", "about": "Part of a network of reactions for the thermal atomic layer deposition of CoSi on itself. The slab was cut from the crystal at rev-vdW-DF2's lattice (a = 4.419 Å), and is 7.5 Å thick, with its lowest 50% of atoms held and Co and Si outermost. In rev-vdW-DF2 it had the lowest surface energy, by only 1 to 3%, of 29 endings of 6 low-index faces that aren't polar, each in its smallest cell, at chemical potentials midway between those of the film's equilibria with its two neighbouring solids. In rev-vdW-DF2's tests of this slab with Cl, CO and an adatom, a finer k-mesh than the energies' moved an energy of adsorption by up to 0.008 eV (0.5%), a wider cell (where the site was the same) by 0.005 eV (0.3%), and more held layers by 0.01 eV (0.7%), where the percentages are of those energies' mean size. The clean slab has no moment in rev-vdW-DF2, but r²SCAN+rVV10 has a magnetic state that is 20 meV an atom lower, which isn't used.", "method": "Plane-wave PAW DFT in our DFT code. rev-vdW-DF2 made the structures and vibrations, from starts that learned potentials proposed, and r²SCAN+rVV10, optB88-vdW and RPBE are single points on those structures. optB88-vdW is close kin to rev-vdW-DF2, so their agreement shows little. RPBE has no dispersion, so it binds large fragments too weakly, to the slab and to each other. A star marks what is adsorbed. Energies are electronic, with no zero-point energy unless they say so. PET-MAD ran with D3 dispersion. The slab is Co64Si64, with its lowest 64 atoms held, in a cell of 1.56 nm² by 25 Å, with a dipole correction. Its k-mesh is 2×2 shifted for structures and 2×2 shifted for energies, which are extrapolated from a Gaussian smearing of 0.2 eV. Each energy had a search for lower electronic states. rev-vdW-DF2's also tested for a magnet, and the other methods have spin only where it found one. In a bond or a structure the slab's atoms are marked (s) and the layer's (l), and z is from the slab's highest atom under the layer alone. Atoms count as bonded within 1.22 times the sum of their covalent radii plus 0.1 Å, and hollows of different stacking aren't told apart. Wavenumbers are with the slab held still, so by the reduced mass the stretch of a bond to one of its atoms is too low, by up to about half where that atom is much the lighter. The layer is held still too, so the stretch of a heavy atom's bond to one of its light atoms can be several times too low. The layer's copies are spectators, and whatever the equation names is added to them. Every structure has that same count, which stay whole on the slab but are arranged anew, and its energy is taken against the layer alone, as its own search arranged it, which needn't be the lowest way. What is added can squeeze the spectators into the rest of a small cell, which can cost more than on a wide face at this coverage. Only a metal atom that is added, bare or in a complex, may bond to spectators, and not if one of its ligands is their like. Any other bond to one counts as another species, and so as another step. Whether such a layer would form, or last at a process's temperature, isn't tested here. Each reactant and product is at its lowest found, in a cell of its own with the whole layer. But SiH2I2* was sought by landing the free molecule, so a lower form may lie behind a barrier. A path may pass through such a form, and the values still count from the given one.", "the_layer_alone_in_rev-vdW-DF2": {"copies_by_their_bonds": {"C to 1 Co (×2); C to 1 Si": 3}}, "search": "The learned potential PET-MAD began 18 scans and 40 guesses with the bonds half made, tried tops in 64 further arrangements of the spectators, and refined the lowest. DFT tried 2 of its lowest paths, and a lower one may exist. Moves between sites, of the spectators too, are taken to be faster than the step.", "known_errors": ["Against 15 barriers of small molecules on Ru, Rh, Ir and NiAl, derived from measurements (three are those of functionals that match molecular beams, one of them RPBE), the mean absolute error was 0.41 eV (46% of the mean size) in rev-vdW-DF2, 0.50 (55%) in r²SCAN+rVV10, 0.35 (39%) in optB88-vdW and 0.16 (18%) in RPBE. On average rev-vdW-DF2 put the 7 from the gas 0.56 eV (77%) too low, the 5 splittings on the surface 0.29 eV (31%) too low and the 3 recombinations 0.28 eV (22%) too high. In rev-vdW-DF2, 29 differences between them of over 0.2 eV (0.87 on average) were 58% off, and 86% had the right sign. So rev-vdW-DF2 missed our pass mark (0.2 eV and 25%, with differences under 50% off and 85% right in sign). RPBE met it. Trends between faces are barely tested. No measured case had a halogen, a precursor or a large ligand, or was on Mo or a silicide.", "That check is of clean faces. Among spectators only two values were checked, water's binding among O on Ru and CO's barrier to burning among O on Rh (with 0.44 of a layer, against the measured 0.5), and the mean absolute error was 0.18 eV (20% of the mean size) in rev-vdW-DF2, 0.33 (37%) in r²SCAN+rVV10, 0.18 (21%) in optB88-vdW and 0.27 (30%) in RPBE. These are too few for a pass.", "A lower arrangement may exist. A fragment that is no step's reactant has seldom had such a start.", "Of 161 random states and tops on covered faces, a search twice as long from another seed found one lower by over 0.1 eV for 29 (18%), by 1.12 eV at most, and only a higher one for 25. It found one for 1 of the 2 that had none.", "In 14 random cases with no spin in the narrower cells, VASP's r²SCAN+rVV10 gave the saddles' heights over their two ends within 0.008 eV of this program's on average (1.0% of their mean size), and 0.04 eV at worst."], "outcome": "The top is a saddle that was converged on DFT's forces, with a negative curvature along its mode. DFT relaxations from its two sides gave the structures before and after it. Those could stop at 0.05 eV/Å, so either may be a shelf and no true minimum.", "top_above_the_reactants_eV": {"covered": {"rev-vdW-DF2": 0.22, "r²SCAN+rVV10": 0.24, "optB88-vdW": 0.24, "RPBE": 0.19, "range": "0.05 eV, 22% of their mean size (0.02 eV without RPBE)"}, "clean": {"rev-vdW-DF2": 0.61, "r²SCAN+rVV10": 0.73, "optB88-vdW": 0.56, "RPBE": 0.61}}, "top_above_the_free_molecule_eV": {"covered": {"rev-vdW-DF2": -2.14, "r²SCAN+rVV10": -2.31, "optB88-vdW": -2.12, "RPBE": -0.74, "range": "1.57 eV, 86% of their mean size (0.19 eV without RPBE)", "signs": "agree"}, "clean": {"rev-vdW-DF2": -1.89, "r²SCAN+rVV10": -2.0, "optB88-vdW": -1.84, "RPBE": -0.61}}, "top_above_the_products_eV": {"covered": {"rev-vdW-DF2": 0.24, "r²SCAN+rVV10": 0.19, "optB88-vdW": 0.31, "RPBE": 0.14, "range": "0.17 eV, 77% of their mean size (0.12 eV without RPBE)"}, "clean": {"rev-vdW-DF2": 0.84, "r²SCAN+rVV10": 1.01, "optB88-vdW": 0.65, "RPBE": 0.77}}, "reaction_energy_eV": {"covered": {"rev-vdW-DF2": -0.02, "r²SCAN+rVV10": 0.05, "optB88-vdW": -0.07, "RPBE": 0.05, "range": "0.12 eV, of values near zero (0.12 eV without RPBE)", "signs": "differ"}, "clean": {"rev-vdW-DF2": -0.23, "r²SCAN+rVV10": -0.28, "optB88-vdW": -0.1, "RPBE": -0.15}}, "rise_of_the_top_from_the_clean_face_eV": {"rev-vdW-DF2": -0.24, "r²SCAN+rVV10": -0.31, "optB88-vdW": -0.29, "RPBE": -0.13, "range": "0.18 eV, 74% of their mean size (0.07 eV without RPBE)", "signs": "agree"}, "entrance": "PET-MAD pressed the molecule through the layer onto the slab and lifted it off in several ways, and DFT relaxed only the highest point of the lowest one or two, with the height of its centre held and springs that keep its bonds from stretching far, which can raise it. A point whose layer then moved by over 0.8 Å is passed over, so the easiest way in may be lower. It lay 6.0 Å from the slab, and at -0.30 eV against the free molecule in rev-vdW-DF2. So no clear barrier over the gas was seen, but the potential may hide one further in. The layer moved by up to 0.4 Å in that relaxation, so a point further in may lie higher.", "rates": {"about": "By transition-state theory, at kT/h over the highest in free energy of the top and the two sides, with no tunnelling, diffusion or count of equivalent paths. Where two fragments meet, a constant is per site, and is to be multiplied by both coverages. The adsorbate's atoms vibrate harmonically on a rigid slab, with imaginary modes and those under 50 cm⁻¹ raised to that, which understates the entropy of what is loosely bound. They leave out the layer's own vibrations and the entropy of its arrangements.", "°C": [200, 300, 400], "forward": {"rev-vdW-DF2_zero_point_change_to_the_top_eV": -0.06, "rev-vdW-DF2_prefactor_over_the_top_at_300_°C_per_s": "1.2e+13", "log10_rate_constant_per_s": {"rev-vdW-DF2": [11.3, 11.7, 11.9], "r²SCAN+rVV10": [11.1, 11.5, 11.8], "optB88-vdW": [11.1, 11.5, 11.8], "RPBE": [11.7, 12.0, 12.2], "range": [0.6, 0.5, 0.4], "range_without_RPBE": [0.2, 0.2, 0.1]}}, "backward": {"rev-vdW-DF2_zero_point_change_to_the_top_eV": -0.01, "rev-vdW-DF2_prefactor_over_the_top_at_300_°C_per_s": "3.0e+12", "log10_rate_constant_per_s": {"rev-vdW-DF2": [10.0, 10.5, 10.8], "r²SCAN+rVV10": [10.6, 10.9, 11.2], "optB88-vdW": [9.3, 9.9, 10.3], "RPBE": [11.1, 11.3, 11.5], "range": [1.8, 1.4, 1.2], "range_without_RPBE": [1.3, 1.0, 0.9]}}, "from_the_gas": {"about": "Of an ideal gas that is trapped at every collision, and then either leaves or takes this step, on 15 sites a nm². It assumes a free way to where the path begins, which may be a ready hole in the layer, so the real chance may be orders of magnitude lower.", "collisions_per_site_and_s_at_10_Pa": [4800.0, 4400.0, 4000.0], "log10_chance_per_collision_if_the_way_in_is_free": {"rev-vdW-DF2": [0.0, 0.0, 0.0], "r²SCAN+rVV10": [0.0, 0.0, 0.0], "optB88-vdW": [0.0, 0.0, 0.0], "RPBE": [0.0, 0.0, 0.0], "range": [0.0, 0.0, 0.0], "range_without_RPBE": [0.0, 0.0, 0.0]}}}, "in_rev-vdW-DF2": {"apart": {"SiH2I2*": "I to 1 Co; Si to 1 Co; H to 1 Co", "H*": "H to 1 Co", "SiHI2*": "I to 1 Co; Si to 1 Co"}, "along_the_path": {"before": {"eV_against_the_top_on_the_structures_mesh": -0.22, "parting_Si2–H3_Å": 1.82, "bonded": "I to 1 Co; Si to 1 Co; H to 1 Co"}, "top": {"eV_against_the_top_on_the_structures_mesh": 0.0, "parting_Si2–H3_Å": 2.42, "bonded": "I to 1 Co; Si to 1 Co; H to 1 Co"}, "after": {"eV_against_the_top_on_the_structures_mesh": -0.03, "parting_Si2–H3_Å": 2.64, "bonded": "I to 1 Co; Si to 1 Co; H to 2 Co"}}, "at_the_top": {"bonds_to_the_slab_Å": {"I1–Co(s)": [2.61], "Si2–Co(s)": [2.19], "H3–Co(s)": [1.55]}, "own_bonds_Å": {"I1–Si2": 2.7, "Si2–H4": 1.5, "Si2–I5": 2.54}, "bader_charge_e": -0.34, "bader_charges_e": {"I1": -0.34, "Si2": 1.34, "H3": -0.22, "H4": -0.64, "I5": -0.49}, "work_function_eV": {"the_layer_alone": 4.06, "with_it": 4.41}, "wavenumbers_cm-1": "440i 22 44 58 72 94 104 226 254 356 474 658 706 1679 2135", "to_the_nearest_spectators_Å": ["I1–H(l) 2.76", "I5–H(l) 2.98", "I5–H(l) 3.34"], "structure_Å": "I1 0.00 0.00 2.32; Si2 1.83 1.97 2.01; H3 3.58 2.95 0.66; H4 2.82 1.22 2.83; I5 0.98 3.55 3.80; Co(s) -0.85 -0.40 -0.11; Co(s) 2.22 2.65 -0.04; H(l) -2.75 0.14 2.55; H(l) 0.35 6.04 2.28; H(l) 2.35 6.27 2.42"}}, "notes": ["Some of the clean face's values are from a cell of another width.", "On the clean face, the Si–H distance is already 2.03 Å in the minimum before the saddle, which is past what counts as a bond. "], "doubts": ["Some of these results are doubtful; see the notes after them."], "notes_on_the_results": {"doubts": ["On PET-MAD 9 of 56 starts of SiH2I2* broke up, so it may split where it reaches the slab, as most of those starts put it in a ready hole in the layer. Its state is only the lowest that stayed whole.", "In rev-vdW-DF2 1 of 4 starts of SiH2I2* on the clean face didn't stay as they were. The lowest of those became SiHI2* + H*, 0.06 eV below the given state, which may be short-lived.", "On PET-MAD 35 of 112 starts of SiH2I2* on the clean face broke up, so it may split as it lands. Its state is only the lowest that stayed whole."]}, "run_times": ["a search for a fragment's layers with the learned potential PET-MAD (288 atoms): 15,707 s on 16 vCPUs (AMD EPYC).", "anneals by molecular dynamics, and relaxations with a learned potential, and not DFT (176 atoms): 137 s on one shared H100.", "relaxations with a learned potential, and not DFT (176 atoms): 2 s on one shared H100.", "rev-vdW-DF2 relaxation of a slab in our DFT code, 4 runs (176 atoms): 297 to 622 s each on 16 vCPUs (AMD EPYC).", "rev-vdW-DF2 single point on a slab in our DFT code, with a search for lower electronic states, 4 runs (176 to 181 atoms): 99 to 3,667 s each on 16 vCPUs (AMD EPYC, Intel Xeon).", "a search for a fragment's poses with the learned potential PET-MAD (133 atoms): 1,487 s on 16 vCPUs (AMD EPYC).", "a search for a step's saddles with the learned potential PET-MAD, 2 runs (133 to 181 atoms): 1,823 to 2,448 s each on 16 vCPUs (Intel Xeon).", "a search for a fragment's poses among spectators with the learned potential PET-MAD (181 atoms): 1,925 s on 16 vCPUs (AMD EPYC).", "rev-vdW-DF2 search for a saddle and its ends in our DFT code, with the learned potential PET-MAD choosing the steps (181 atoms): 2,506 s on 16 vCPUs (Intel Xeon).", "r²SCAN+rVV10 single point on a slab in our DFT code, with a search for lower electronic states, 2 runs (176 to 181 atoms): 270 to 273 s each on 16 vCPUs (AMD EPYC).", "optB88-vdW single point on a slab in our DFT code, with a search for lower electronic states, 2 runs (176 to 181 atoms): 90 to 111 s each on 16 vCPUs (Intel Xeon).", "RPBE single point on a slab in our DFT code, with a search for lower electronic states, 2 runs (176 to 181 atoms): 51 to 144 s each on 16 vCPUs (AMD EPYC, Intel Xeon).", "rev-vdW-DF2 force constants of an adsorbate by finite differences in our DFT code (181 atoms): 835 s on 16 vCPUs (AMD EPYC)."]}